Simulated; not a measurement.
{"material": "amorphous Zn₅₄Ga₂₉Al₁₇ oxide", "nominal_atomic_percent": {"Al": 7.62, "Ga": 13.0, "O": 55.16, "Zn": 24.22}, "how_its_cells_were_made": "The learned potential PET-MAD-S 1.6 cooled 6 melts of about 97 atoms (starting temperature 3000 to 3700 K) at 66 to 230 K/ps, with its pressure corrected to DFT's, to 45% of their starting temperature, and then to 300 K in a few ps. VASP, in r²SCAN+rVV10 without spin, then relaxed each glass's atoms and volume at 0 K. Springs kept the hot anions from pairing. So fast a quench leaves more disorder than a real glass has, and the composition may really crystallise or unmix.", "cell": "Number 1 of 6. One cell's values scatter about the glass's.", "atoms_in_the_cell": {"Al": 7, "Ga": 13, "O": 54, "Zn": 24}, "structure": {"method": "A learned potential's quench, last relaxed in r²SCAN+rVV10 by our DFT code.", "cubic_cell_side_angstrom": 10.513, "positions_angstrom": {"Al": [[3.9, 7.83, 0.19], [9.39, 6.08, 2.15], [8.62, 4.57, 7.3], [0.89, 4.34, 0.15], [0.2, 3.0, 6.15], [6.35, 3.57, 2.0], [2.72, 5.34, 8.89]], "Ga": [[3.02, 4.66, 5.77], [0.88, 9.72, 3.2], [8.19, 4.78, 10.21], [6.44, 0.41, 3.28], [8.26, 8.74, 3.57], [5.24, 6.58, 2.66], [3.71, 2.28, 9.72], [9.0, 0.37, 1.26], [1.54, 0.79, 7.66], [3.98, 9.11, 4.37], [2.07, 1.93, 4.6], [9.65, 2.08, 9.18], [10.24, 6.79, 8.82]], "O": [[9.71, 5.22, 0.61], [3.22, 1.26, 8.18], [3.58, 2.59, 3.7], [1.46, 3.99, 1.82], [5.26, 3.92, 8.69], [1.06, 5.7, 9.44], [5.08, 7.63, 4.16], [1.7, 0.85, 3.07], [0.23, 2.75, 10.39], [9.91, 9.36, 4.31], [1.49, 0.53, 5.8], [1.84, 5.63, 4.66], [6.39, 5.13, 2.9], [0.14, 7.55, 7.19], [5.84, 1.56, 6.19], [7.12, 9.89, 4.66], [7.18, 8.87, 9.48], [9.16, 4.83, 3.4], [7.37, 4.62, 6.15], [2.42, 8.47, 0.83], [2.27, 8.69, 3.87], [3.85, 6.35, 9.75], [4.32, 9.27, 6.21], [2.79, 1.24, 0.52], [2.82, 5.9, 7.22], [3.58, 5.94, 2.26], [5.3, 7.85, 1.27], [6.83, 6.02, 10.37], [10.5, 9.8, 1.57], [9.49, 1.78, 2.24], [7.42, 3.37, 0.63], [5.37, 1.31, 9.8], [9.01, 2.02, 5.61], [7.56, 10.0, 2.08], [8.0, 7.4, 4.99], [0.47, 2.91, 4.37], [8.22, 7.4, 2.25], [0.88, 10.13, 8.87], [0.42, 6.86, 2.41], [4.09, 8.98, 9.31], [2.63, 3.82, 9.74], [2.11, 3.12, 6.19], [8.62, 5.92, 8.45], [0.14, 2.02, 7.65], [8.73, 0.7, 9.96], [10.21, 4.61, 6.61], [8.36, 3.39, 8.66], [4.75, 4.53, 5.41], [4.66, 10.46, 3.28], [5.76, 6.95, 7.24], [9.72, 8.03, 10.0], [4.81, 3.53, 1.13], [6.59, 2.29, 3.27], [8.83, 9.98, 7.03]], "Zn": [[7.54, 0.75, 6.19], [0.9, 6.18, 6.22], [0.65, 4.62, 3.48], [5.67, 4.89, 7.07], [2.22, 6.92, 3.1], [3.34, 4.03, 2.29], [9.36, 9.63, 8.93], [2.3, 10.05, 10.16], [0.54, 8.06, 0.83], [5.14, 5.0, 10.34], [9.25, 8.28, 6.17], [5.74, 10.04, 9.56], [0.85, 1.99, 1.62], [6.23, 8.02, 5.67], [8.97, 2.73, 3.77], [6.61, 2.66, 9.41], [7.61, 5.48, 4.46], [3.54, 1.08, 2.24], [6.98, 7.11, 8.7], [10.05, 0.32, 5.65], [4.08, 7.85, 7.67], [7.2, 8.02, 0.73], [4.47, 0.55, 6.96], [5.3, 2.8, 4.81]]}}, "density": {"method": "The volume that VASP's r²SCAN+rVV10 gave after the learned potential's quench.", "known_error": "It was 4% from the measured density (root mean square) in 45 oxide glasses and dense films.", "g_per_cm3": 5.04}, "thermal_conductivity": {"method": "Calculated by the harmonic theory of Allen and Feldman, in r²SCAN+rVV10 without spin, by our plane-wave PAW DFT code. That relaxed the cell's atoms again at its volume, to 0.003 eV/Å, and found its force constants by perturbation theory, at 500 eV and Γ. They were interpolated to 4×4×4 wavevectors, with the long-ranged forces of the Born charges. A mode's diffusivity sums its couplings to the others by the heat flux, and we gave that sum's delta function a Gaussian's standard deviation of 1.1 meV, which is four spacings of the lower half of the modes. The modes have Bose–Einstein statistics, and the structure is frozen at every temperature. Anharmonicity, the long free paths of sound waves, any electrons' heat and a film's interfaces are left out.", "known_error": "It usually reads low, and it failed its check on films. For about 55 bulk oxide glasses at room temperature, it gave a median 0.8 of the measured value, and 0.65 to 1.1 for eight in ten. About a quarter of those were measured as diffusivities, which we multiplied by our own heat capacities. For 19 oxide and nitride films the median was 0.8 too, but that range was 0.5 to 1.6, and it predicted the changes between one laboratory's films no better than assuming none. In–Zn and In–Ga–Zn oxides read 0.45 to 0.75, and no oxide of Hf or Zr could be checked. Other temperatures are nearly unchecked, and the cold values can be much lower still, as Si₃N₄'s was at 100 K.", "at_300_k_w_per_m_k": 0.747, "along_x_y_and_z_at_300_k_w_per_m_k": [0.76, 0.729, 0.754], "by_temperature_w_per_m_k": {"100 K": 0.435, "150 K": 0.561, "200 K": 0.646, "250 K": 0.705, "300 K": 0.747, "400 K": 0.8, "500 K": 0.829, "600 K": 0.846}}, "dielectric_response": {"method": "Perturbation theory in r²SCAN+rVV10 by our DFT code, on a shifted 2×2×2 mesh, with the ions' part from the harmonic modes at Γ. One soft mode can dominate that part in a cell.", "known_error": "These weren't themselves checked against measurements. In 356 oxide cells both constants were a median 2% above those of a method in VASP, whose static constant erred by about 25% against measured oxides. That one was 1.6 to 1.8 times too high for five of nine films with much La or Zr, and only 0.4 to 0.6 of the four highest measured constants, those of Nb₂O₅, SrTa₂O₆, LaLuO₃ and a bismuth borate.", "electronic_dielectric_constant": 3.67, "static_dielectric_constant": 12.5, "mean_born_charges_e": {"Al": 2.76, "Ga": 2.84, "O": -1.97, "Zn": 2.08}}, "notes_on_the_results": {"remarks": ["1 of the 6 melts showed Bragg peaks at first, and ended amorphous only when cooled again, faster."]}, "run_times": ["r²SCAN+rVV10 relaxation, perturbation theory with a field and Allen–Feldman sums in our DFT code (98 atoms): 453 s on 16 vCPUs (AMD EPYC)."]}